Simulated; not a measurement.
{"formula": "Ba3In2WO9", "space_group": "Immm", "property": "refractive index and optical absorption", "method": {"name": "r²SCAN by independent particles, moved to HSE06's gap, without excitons, local fields, phonons or spin–orbit coupling", "program": "dft", "known_error": "In our tests on 54 crystals with direct gaps over 1.2 eV, it missed the refractive index measured below the gap by 3% on average, while Abbe numbers were about a quarter too high, and absorption near the edge was often only half the measured."}, "notes": ["If p, d or f levels of W form a band edge, spin–orbit coupling mixes them, which can brighten a weak or forbidden transition, though not one that parity forbids, and can shrink the spread between polarisations.", "The onsets share the error of HSE06's gap. In our tests on 25 oxides of early transition metals to which it gave 2 to 4 eV, HSE06 missed the measured gap, mostly an edge of absorption, by 0.4 eV on average, and was usually too wide.", "Coordinates of k are in the reciprocal axes of the conventional cell.", "The remaining notes are on the crystal's structure and ground state.", "The gap in r²SCAN is typically 20 to 30% too narrow, by our tests."], "caution": "The crystal's structure or ground state is in some doubt; see the notes after the results.", "structure": {"cell": {"a": 5.891, "b": 8.334, "c": 17.685}, "sites": [["Ba", "4g", 0, 0.234, 0], ["Ba", "8l", 0, 0.2586, 0.3383], ["In", "2b", 0, 0.5, 0.5], ["In", "2c", 0.5, 0.5, 0], ["In", "4i", 0, 0, 0.1701], ["W", "4j", 0.5, 0, 0.3332], ["O", "4h", 0, 0.2424, 0.5], ["O", "8l", 0, 0.2694, 0.1714], ["O", "8m", 0.2495, 0, 0.0872], ["O", "8m", 0.2636, 0, 0.2563], ["O", "8m", 0.2713, 0, 0.4095]], "relaxed_in": "r²SCAN", "starting_structure": "a calculated one from the Materials Project"}, "values": {"refractive_index_at_long_wavelengths": 2.07, "electronic_permittivity": 4.3, "refractive_index_at_589_nm": 2.13, "refractive_index_at_589_nm_by_polarisation": {"along a": 2.12, "along b": 2.13, "along c": 2.12}, "birefringence_at_long_wavelengths": 0.006, "birefringence_at_589_nm": 0.007, "abbe_number": 28, "onset_of_direct_absorption_at_1_per_μm_eV": 4.33, "onset_above_band_gap_eV": 0.51, "onset_of_direct_absorption_at_10_per_μm_eV": 4.73, "direct_absorption_at_589_nm_per_μm": 0, "efficiency_of_an_ideal_solar_cell_0.5_μm_thick_by_direct_absorption_percent": 0.0}, "ground_state": {"method": "r²SCAN", "program": "dft", "energy_above_hull_meV_per_atom": 0, "magnetic_order": "none"}, "notes_on_the_results": {"notes": ["Every transition is moved up by 0.98 eV, which makes the least direct gap 3.87 eV, as in HSE06. The band gap in HSE06 is 3.82 eV, and without phonons nothing is absorbed between the two.", "The transition across r²SCAN's least direct gap, at the zone-boundary point k = (0, 0, 1), is forbidden or nearly so: its Kane energy 2|p|²/m is under 0.01 eV. The first transition at that point whose mean Kane energy is 1 eV or more lies 1.76 eV higher.", "Direct absorption that is under 1 per μm, but can still matter in a thick piece, begins at the least direct gap of 3.87 eV.", "Some polarisation reaches 1 per μm at 4.13 eV, and at 4.42 eV all of them do, a spread of 0.29 eV. By axis, it is first reached at 4.13 eV along a, 4.40 eV along b and 4.42 eV along c. In between, the strongest absorption falls back to 1.3 per μm, at 4.26 eV.", "Up to 11 eV, the mean ε₂, smoothed, has peaks of 6.5 at 6.1 eV and 4.6 at 9.0 eV.", "The remaining notes are on the crystal's structure and ground state.", "Learned potentials relaxed some other structures of this formula and put them higher, and DFT didn't calculate them, so one may still be lower."]}, "run_times": {"this_property": ["HSE06 single point with band energies (30 atoms, 32 k-points, bands at 4 k-points): 77 s on 16 vCPUs (AMD EPYC).", "r²SCAN single point with independent-particle optics, 2 runs (30 atoms, 48 k-points): 74 s (1 k-point for the optics, 88 empty bands) and 26 min (132 empty bands) on 4 vCPUs (AMD EPYC).", "Together these used 2.1 vCPU-hours."]}}